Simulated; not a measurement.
{"formula": "Sc2CrVO6", "space_group": "R3", "property": "orbital make-up of the electronic states", "method": {"name": "r²SCAN+U (U = 1 eV on Cr and 1 eV on V), with Löwdin's projections of the states", "program": "our DFT code", "known_error": "In our tests on eleven compounds of Cr to Ni, VASP's U, which acts on other orbitals than our DFT code's, gave the d states 1 to 9 points more of the valence edge, in one made the lowest empty state another band's, and moved the d states' centre up by up to 0.4 eV and the anion's p down by up to 0.6 in the five where those were compared, while another choice of orbitals often changes a share by 10 to 60% of itself."}, "notes": ["Our DFT code projects the states on free atoms' orbitals, made orthogonal by Löwdin's method, and our own script averages over energy, so counts and shares are approximate.", "A shell's centre is the mean energy of the middle 80% of its filled states, over all its element's atoms, and its marks are the means around their 10% and 90% points. Its count includes its share of the bonds, so a formally empty shell has one too.", "What a shell has below the lowest energy that is counted, as in the 2s bands of N, O and F, is left out, so its count can be short.", "Energies are from the valence-band top, and states are counted down to −12 eV. A shell may have gaps between its marks, so its centre is a mean and needn't be a level. Weight in a distant band can pull a mark far out, and the centre too.", "The U lowers the filled states of the shell that it acts on and raises the empty ones, so these figures depend on its size.", "The shares of the highest filled and the lowest empty state are means over any states that are degenerate with them. Those within 0.3 eV can differ, since a flatter band nearby can outweigh that state.", "The rest of the states lies in shells that aren't named, such as most elements' outer s, or in no orbital, as between the atoms. Most metals' empty p shells aren't projected on, so their neighbours' counts and shares take in part of that weight.", "The d shell of Sc is wide enough to take in part of the neighbours' states, so its weight in the filled states can be too high.", "The remaining notes are on the crystal's structure and ground state.", "In our tests on oxides, the gap in r²SCAN with a U missed measured ones by 0.5 eV on average, and was about as often too wide as too narrow.", "r²SCAN+U can choose the wrong magnetic order, or give one to a crystal that really has none."], "caution": "The crystal's structure or ground state is in some doubt; see the notes after the results.", "structure": {"cell": {"a": 5.179, "c": 13.837}, "sites": [["Sc", "3a", 0, 0, 0], ["Sc", "3a", 0, 0, 0.4996], ["Cr", "3a", 0, 0, 0.7069], ["V", "3a", 0, 0, 0.2096], ["O", "9b", 0.0454, 0.6912, 0.7779], ["O", "9b", 0.0473, 0.3572, 0.2791]], "relaxed_in": "r²SCAN+U (U = 1 eV on Cr and 1 eV on V)", "starting_structure": "a calculated one from the Alexandria database"}, "values": {"filled_shells": {"Sc 3d": {"electrons_per_atom": 1.2, "centre_eV": -4.39, "lower_mark_eV": -5.9, "upper_mark_eV": -2.4}, "Cr 3d": {"electrons_per_atom": 4.1, "centre_eV": -2.91, "lower_mark_eV": -5.7, "upper_mark_eV": -1.1}, "V 3d": {"electrons_per_atom": 3.1, "centre_eV": -2.23, "lower_mark_eV": -5.6, "upper_mark_eV": 0.0}, "O 2p": {"electrons_per_atom": 5.0, "centre_eV": -3.99, "lower_mark_eV": -5.8, "upper_mark_eV": -2.3}}, "shares_within_0.3_eV_of_the_valence_band_top_percent": {"V 3d": 72, "O 2p": 19, "Cr 3d": 4, "Sc 3d": 3, "the rest": 2}, "shares_within_0.3_eV_of_the_conduction_band_bottom_percent": {"V 3d": 78, "O 2p": 11, "Sc 3d": 6, "Cr 3d": 3, "the rest": 2}, "shares_of_the_highest_filled_state_percent": {"V 3d": 74, "O 2p": 20, "Sc 3d": 2, "Cr 3d": 1, "the rest": 2}, "shares_of_the_lowest_empty_state_percent": {"V 3d": 76, "O 2p": 11, "Sc 3d": 7, "Cr 3d": 3, "the rest": 2}}, "ground_state": {"method": "r²SCAN+U", "program": "our DFT code", "energy_above_hull_meV_per_atom": 36, "magnetic_order": "antiferromagnetic"}, "notes_on_the_results": {"notes": ["The remaining notes are on the crystal's structure and ground state.", "The electrons with a U may settle in several states, and this is the lowest that a search found in this cell."]}, "run_times": {"this_property": ["Our DFT code, r²SCAN+U single point with density of states (20 atoms, 6×6×6 k-mesh, 13×13×13 k-mesh for the density of states, spin-polarised): 3.1 min on 16 vCPUs (AMD EPYC)."]}}